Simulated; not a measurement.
{"title": "NF₃ breaking its N–F bond, on bare tetragonal W₂N(001), of the β-Mo₂N type", "sort": "an etchant's dissociation", "process": "chemical etching, by neutral molecules or atoms in a vacuum, with no ions, light or solvent", "equation": "the surface + NF₃(g) → 2 F (each on 1 W) + NF (on 1 W)", "notation": "A star marks an atom that is bound to the rest of the solid, a dot a dangling bond, and (g) one molecule or atom in the gas.", "surface": "bare tetragonal W₂N(001), of the β-Mo₂N type.", "molecules": ["NF₃, nitrogen trifluoride"], "series": [{"series": "A molecule breaks one of its bonds on a bare surface (the surface: bare tetragonal W₂N(001), of the β-Mo₂N type)", "what_changes": "the etchant", "here": "NF₃"}, {"series": "A molecule breaks one of its bonds on a bare surface (the etchant: NF₃)", "what_changes": "the surface and its site", "here": "bare tetragonal W₂N(001), of the β-Mo₂N type"}], "method": {"slab": "The slab was cut from the bulk crystal, with 4 atomic layers. The lowest 2 are held at the bulk's places. The best arrangements from annealing with the learned potential PET-MAD-S were at most 0.01 eV lower in DFT. For this record DFT relaxed all but the 48 held atoms of the slab's 96 (W₆₄N₃₂), in a periodic cell of 12.10 by 12.10 Å at 90° (1.46 nm²) that is 25 Å high.", "dft": "Plane-wave PAW DFT, with a cutoff of 570 eV (around which the plane waves fade out), a 3×3 mesh of k-points centred on Γ, Gaussian smearing of 0.2 eV and a dipole correction. Each gas is one molecule in a box, at the same cutoff. Structures were converged on r²SCAN+rVV10's own forces, to 0.03 eV/Å unless a doubt says otherwise, by our optimiser, in which a learned potential only chooses the next point. Each energy is then a single point with a search for lower electronic states, magnetic ones included. The values in rev-vdW-DF2 and RPBE are such single points on r²SCAN+rVV10's structures, and not those methods' own minima or saddles. RPBE has no dispersion term, so can put a state that dispersion binds, as it does a large adsorbed molecule, far too high.", "search": "Paths were searched with the potential PET-MAD (PET-MAD-S 1.6, learned from r²SCAN without spin), with D3(BJ) added. From 6 choices of reacting atoms it relaxed 80 poses with the bonds half made, tried to climb from 16 of them to saddles, and drove the bonds from 10 other starts, and found 8 paths, repeats included. The choices were of these sorts: with only F drawn to W; with F drawn to W and N to N; with F drawn to W and N to W. One of the lowest paths was then tried in DFT. A lower path, or another reaction altogether, may exist. Any barrier between the gas and the path's start wasn't searched for in DFT. Beside those counts, a second search from 33 new starts, with another learned potential, offered DFT no further path. The lowest product was sought from poses of the whole gas, and then by 855 relaxations in another learned potential, with the fragments set down at random sites or as in like cases' products. DFT relaxed 8 of the forms that those searches gave. The times that are listed leave out those searches' runs on the potentials.", "zero_point_terms": "They are harmonic, from the vibrations of 9 atoms at and around the reacting bonds, with all the others held.", "warnings": "The optimiser's points go through the program's interface for dynamics, which can warn of a trajectory's energy whenever the search jumps to an unrelated structure. A real change of electronic state at a given structure shows against its single point, and is then listed as a doubt."}, "known_errors": ["This sort of step hasn't been checked against measurements. Where 17 saddles from the same search were set against experiments, mostly for small molecules on silicon and metals, r²SCAN+rVV10's energy from the gas was off by 0.38 eV on average (70% of their mean size), and too low in 16. In a related check of 14 measured bonds of H, O, Cl and I atoms to metals, r²SCAN+rVV10 overbound by a mean 12% (28% in the four with a halogen), where RPBE erred by 5%.", "In a random 44 steps with a whole barrier, a harder search from another seed moved that by a mean 0.04 eV (3%), and lowered no highest saddle by over 0.05 eV, but in two it found only a barrier 0.3 or 0.5 eV (5 or 48%) higher. Of eight with a partial or stray path, it lowered one by 1.05 eV (75% of those barriers' mean). Of 11 with no barrier, it gave a saddle in one. ", "Energies are electronic ones, extrapolated to no smearing, with no zero-point, thermal or entropy terms and no spin–orbit coupling. They hold for this slab and coverage, and the slab's size wasn't varied for this case."], "doubts": ["This ordered crystal is a model of the cubic phase, whose N atoms are disordered.", "Some of these results are doubtful; see the notes after them."], "reacting_bonds": {"mechanism_searched": "One N–F bond parts. The halves were drawn towards open atoms of the surface, but are free to end anywhere, or to part further.", "site_and_mechanism": "with only F drawn to W", "bonds_to_break": ["F98–N97"], "pairs_that_the_search_drew_together": ["W73–F98"]}, "outcome": "No barrier was found along this path. DFT followed it downhill to the reacted state. It starts 0.13 eV below the reactants apart, with the gas's nearest atom 4.0 Å from one of the surface's. The lowest product found with the same fragments as the path's end is another form of 2 F (each on 1 W) + NF (on 1 W). DFT also met a lower product, in which more of the gas's bonds have parted, for a reaction energy of -13.19 eV in r²SCAN+rVV10. Off the path, one of the potential's adsorbed complexes fell in DFT to 3 F (each on 1 W) + N (on 2 W), for a lower reaction energy, of -13.18 eV in r²SCAN+rVV10, which includes any change in the surface's own bonds. A separate search gave no usable product with just one of the gas's bonds parted.", "values": [{"quantity": "barrier from the path's start to its end", "definition": "No saddle was found, in r²SCAN+rVV10. The other methods didn't test that.", "eV": {"r²SCAN+rVV10": 0.0}}, {"quantity": "reaction energy", "definition": "The energy of the path's end less that of the reactants apart. It's negative where the step releases energy. The product is the minimum in which this path ends, and may not be the lowest.", "eV": {"r²SCAN+rVV10": -8.71, "rev-vdW-DF2": -7.88, "RPBE": -7.14}, "agreement": "The slab's 2 methods with dispersion agree on the sign, and span 0.83 eV, or 10% of r²SCAN+rVV10's value. RPBE, without dispersion, has the same sign as r²SCAN+rVV10.", "zero_point_term_to_add_eV": {"r²SCAN+rVV10": 0.03}}, {"quantity": "reaction energy to the lowest product found", "definition": "The energy of splitting into the same fragments, to the lowest product of a separate search over sites and conformers, which a learned potential proposed and DFT relaxed. No path to that product was calculated. This case's series take this value. In it N97 is bonded to F100 and W91; F98 is bonded to W94; F99 is bonded to W92.", "eV": {"r²SCAN+rVV10": -9.2, "rev-vdW-DF2": -8.39, "RPBE": -7.71}, "agreement": "The slab's 2 methods with dispersion agree on the sign, and span 0.81 eV, or 9% of r²SCAN+rVV10's value. RPBE, without dispersion, has the same sign as r²SCAN+rVV10."}], "notes": ["In rev-vdW-DF2 the atoms' moments differ much from r²SCAN+rVV10's in the surface before the step and the path's end.", "In RPBE the atoms' moments differ much from r²SCAN+rVV10's in the surface before the step and the path's end."], "states": {"about": "All of these are r²SCAN+rVV10's, unless a key names another method. An atom's number is its place in the cell, and a bonded neighbour is any atom within about 1.3 times the sum of the covalent radii, which at a saddle can be a mere contact. Energies count from the surface before the step, with any arriving gas far away. Stiff vibrations are the harmonic ones above 1300 cm⁻¹, of the atoms around the reacting bonds alone. Atoms' moments are Hirshfeld's. Where a molecule has no bound empty level, its LUMO is a state of its box. A d band's centre is taken from 10 eV below the Fermi level to 5 eV above. The dipole is the whole cell's, and is positive where its positive end is on top.", "in_order": [{"state": "the surface before the step", "is": "a minimum", "bonded_neighbours_Å": {"W73": "N82 2.17, N85 2.17, W65 2.69, W66 2.69"}, "bader_charges_e": {"W73": 0.65}, "moments_muB": {"cell": 0.0, "W73": 0.0}, "work_function_eV": 3.89, "d_band_centres_from_the_fermi_level_eV": {"W73": -0.58}, "cell's_moment_by_method_muB": {"r²SCAN+rVV10": 0.0, "rev-vdW-DF2": 0.0, "RPBE": 0.0}, "dipole_e_Å": 0.44}, {"state": "the arriving gas", "is": "a molecule of NF₃", "lengths_Å": {"F98–N97": 1.38}, "bonded_neighbours_Å": {"N97": "F99 1.38, F100 1.38, F98 1.38", "F98": "N97 1.38"}, "bader_charges_e": {"N97": 0.88, "F98": -0.29}, "homo_lumo_gap_eV": {"r²SCAN+rVV10": 8.08}}, {"state": "the path's start", "is": "no minimum, but the point from which DFT's free relaxation began, as the potential's search placed it", "energy_eV": -0.13, "lengths_Å": {"F98–N97": 1.39, "W73–F98": 3.99}}, {"state": "the path's end", "is": "a minimum", "energy_eV": -8.71, "lengths_Å": {"F98–N97": 3.14, "W73–F98": 1.92}, "stiff_vibrations_per_cm": [1386], "bonded_neighbours_Å": {"W73": "F98 1.92, N82 2.13, N85 2.22, W65 2.70, W66 2.70", "N97": "F100 1.32, W91 1.75", "F98": "W73 1.92"}, "bader_charges_e": {"W73": 1.21, "N97": -0.36, "F98": -0.69, "sum over the atoms from the gas": -2.03}, "moments_muB": {"cell": -0.02, "W73": 0.0, "N97": 0.0, "F98": 0.0}, "work_function_eV": 4.35, "dipole_e_Å": 0.06, "other_bonds_since_the_reactants": "W74–F99 and W91–N97 formed, and N97–F99 parted"}]}, "structures": {"about": "Positions in Å of the reacting groups and the atoms that hold them, with the vacuum along +z. The minima and saddles are r²SCAN+rVV10's. The slab is periodic in its plane, so two bonded atoms may be printed a cell apart.", "the path's start": "W65 3.03 0.00 10.34; W66 6.05 3.03 10.34; W73 4.54 1.51 11.98; W74 7.56 4.54 11.97; N82 3.04 3.04 12.36; N85 6.06 0.01 12.35; W91 4.54 4.56 12.08; N97 4.00 2.77 16.23; F98 4.95 1.80 15.93; F99 4.50 3.29 17.41; F100 2.95 2.00 16.68", "the path's end": "W65 3.04 0.00 10.35; W66 6.05 3.03 10.38; W73 4.51 1.52 12.02; W74 7.55 4.57 12.02; N82 2.97 3.00 12.11; N85 6.08 -0.02 12.31; W91 4.47 4.60 12.34; N97 4.42 4.66 14.09; F98 4.46 1.53 13.93; F99 7.54 4.61 13.93; F100 4.41 4.68 15.40"}, "notes_on_the_results": {"doubts": ["By the path's end, N97–F99 parted too. The search didn't ask for that, and the energies include it."]}, "run_times": ["search for the step's paths with the learned potential PET-MAD and D3(BJ) (100 atoms): 1,222 s on 16 vCPUs (AMD EPYC).", "starts for a second search with the learned potential PET-MAD and D3(BJ) (100 atoms): 304 s on 8 vCPUs (AMD EPYC).", "searches for saddles and their ends with a learned potential, and not DFT (100 atoms): 77 s on one shared H100.", "r²SCAN+rVV10 relaxation, with the learned potential PET-MAD choosing the steps (96 atoms): 443 s on 16 vCPUs (Intel Xeon 6975P-C).", "a run of the DFT code that needed more memory (96 atoms): 6,044 s on 16 vCPUs (Intel Xeon).", "r²SCAN+rVV10 single point, with a search for lower electronic states, 13 runs (96 to 100 atoms): 2,263 to 5,614 s each on 32 vCPUs (AMD EPYC 9755, Intel Xeon, Intel Xeon 6975P-C).", "r²SCAN+rVV10 relaxation of a molecule in the DFT code, with the learned potential PET-MAD choosing the steps (4 atoms): 17 s on 8 vCPUs (AMD EPYC).", "r²SCAN+rVV10 single point of a molecule in the DFT code, with a search for lower electronic states (4 atoms): 14 s on 8 vCPUs (AMD EPYC).", "r²SCAN+rVV10 search for saddles and their ends in the DFT code, with the learned potential PET-MAD choosing the steps (100 atoms): 23,222 s on 32 vCPUs (Intel Xeon).", "r²SCAN+rVV10 relaxation, with the learned potential PET-MAD choosing the steps, 10 runs (100 atoms): 2,463 to 14,912 s each on 32 vCPUs (AMD EPYC 9755, Intel Xeon, Intel Xeon 6975P-C).", "rev-vdW-DF2 single point, with a search for lower electronic states, 3 runs (96 to 100 atoms): 277 to 970 s each on 32 vCPUs (AMD EPYC, AMD EPYC 9755, Intel Xeon).", "RPBE single point, with a search for lower electronic states, 3 runs (96 to 100 atoms): 331 to 580 s each on 32 vCPUs (AMD EPYC, AMD EPYC 9755).", "rev-vdW-DF2 single point of a molecule in the DFT code, with a search for lower electronic states (4 atoms): 11 s on 8 vCPUs (AMD EPYC).", "RPBE single point of a molecule in the DFT code, with a search for lower electronic states (4 atoms): 6 s on 8 vCPUs (AMD EPYC).", "r²SCAN+rVV10 force constants by finite differences in the DFT code (100 atoms): 4,610 s on 32 vCPUs (AMD EPYC).", "r²SCAN+rVV10 force constants by finite differences in the DFT code (4 atoms): 47 s on 8 vCPUs (AMD EPYC).", "r²SCAN+rVV10 force constants by finite differences in the DFT code (96 atoms): 3,354 s on 16 vCPUs (Intel Xeon)."]}